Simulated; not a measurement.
{"formula": "NaSrBeF5", "space_group": "C2/c", "property": "spin–orbit splittings at the band edges", "method": {"name": "r²SCAN with spin–orbit coupling", "program": "dft", "known_error": "In our tests on 11 semiconductors with no atom heavier than tellurium, r²SCAN's split-off energies were typically 5% under the measured ones (in Carrier and Wei, arXiv:cond-mat/0403409), while its gaps are usually too narrow, and its spin splittings have had only one test against measurement (Sakano et al., arXiv:1205.3005)."}, "notes": ["The bands, and so the gap, were made self-consistent with spin–orbit coupling, with no atom moved.", "The crystal has an inversion, which with time reversal keeps every level twofold, so no band's spins are split.", "The remaining notes are on the crystal's structure and ground state.", "The gap of a halide in r²SCAN is typically 25 to 35% too narrow, by our tests."], "structure": {"cell": {"a": 6.775, "b": 9.474, "c": 6.956, "beta": 106.33}, "sites": [["Na", "4a", 0, 0, 0], ["Sr", "4e", 0, 0.3536, 0.25], ["Be", "4e", 0, 0.6934, 0.25], ["F", "4e", 0, 0.1147, 0.25], ["F", "8f", 0.126, 0.4076, 0.9209], ["F", "8f", 0.1325, 0.2116, 0.655]], "relaxed_in": "r²SCAN", "starting_structure": "a calculated one from the Alexandria database"}, "values": {"r²SCAN_gap_without_the_coupling_eV": 7.19, "r²SCAN_gap_with_the_coupling_eV": 7.19, "valence_top_at": "Γ", "conduction_bottom_at": "Γ", "valence_spin_splitting_meV": 0, "valence_spin_splitting_coefficient_α_eV_Å": 0, "conduction_spin_splitting_meV": 0, "conduction_spin_splitting_coefficient_α_eV_Å": 0}, "ground_state": {"method": "r²SCAN", "program": "dft", "energy_above_hull_meV_per_atom": 76, "magnetic_order": "none"}, "notes_on_the_results": {"notes": ["Without the coupling, neither edge is a threefold level that lies clear of the other bands, so no split-off energy is given."]}, "run_times": {"this_property": ["r²SCAN+SOC single point with band energies (16 atoms, 45 k-points, with a search for the band edges over many further k-points): 19 s on 16 vCPUs (Intel Xeon)."]}}